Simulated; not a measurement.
{"what": "The passage of one H₂ molecule from the gas through monolayer 1H-WS₂ with one S vacancy in the upper face.", "series": ["Gases through monolayer 1H-WS₂ with one S vacancy in the upper face (the gas changes)", "H₂ through openings in monolayer 1H-WS₂ (the opening changes)", "H₂ through sheets with one chalcogen vacancy in the upper face (the sheet changes)"], "method": "Plane-wave PAW DFT in VASP 6.6.1, with Gaussian smearing of 0.01 eV, and a correction of the energy for the cell's dipole. Structures, and every value that names no other method, are from r²SCAN+rVV10 on Γ alone, at its own lattice constant. Structures, paths and vibrations are on quicker settings (450 eV, coarser grids and softer datasets), and the values under energies are single points at 500 eV. At each minimum and top the next lower total moment was tried too. So was the next higher, if the free guest and the empty sheet have that much, if moments were opposed, or if the gap for turning a spin was under 1.2 eV. Where a low-lying state had two or more unpaired electrons on separate atoms, one start with those opposed was tried as well. The values of HSE06+D3(BJ), rev-vdW-DF2, RPBE+D3(0) are single points at those structures, from r²SCAN+rVV10's lowest spin state and any of another total within 0.4 eV, and not their own minima or saddles. D3 is added by the library dftd3, with no three-body term. Each value under energies includes the change that r²SCAN+rVV10 gave on a shifted 2×2 k-mesh. The periodic cell is neutral, with one guest, and the sheet free-standing, with no substrate or field. Spin is collinear, with no spin–orbit coupling. Energies are static, with no zero-point or thermal terms, except where they say so.", "search": "The learned potential PET-MAD-S 1.6 proposed the structures. It relaxed the gas from 36 random places and turns within the sheet, each at a fixed height and within 2.0 Å of the defect's middle, and from ten above it. From 2 of the lowest of those in which the gas and the sheet stayed whole, it pulled the gas out to both sides, which gave no whole way through. For its well, r²SCAN+rVV10 also relaxed the gas from just over that middle, in two turns. Minima were relaxed in r²SCAN+rVV10 with every atom free and the cell fixed. No way was tried on which the gas comes out in pieces or changes atoms with the sheet, and reactions weren't searched for, so a lower route or minimum may exist.", "lab_check": "This kind missed four of its five marks against measurements, in r²SCAN+rVV10, one of them only for want of two rates. The barriers out of bilayer silica's cage for Ar, Kr and Xe are 1% under, 11% over and 22% over those that we infer from release temperatures on Ru (Zhong et al., Adv. Funct. Mater. 29, 1806583), so their rise from Ar to Xe is 57% too steep. Ten wells on graphene are 19% deeper in all than values scaled from graphite's, and neon's twice as deep. Three wells' heights are within 4%. Of twelve measured limits on rates through perfect sheets, ten are met, and for two we have no rate. We found no measured barrier for a known vacancy, boundary or hole, so those are unchecked.", "known_errors": "The search can miss a lower path or minimum. Eight random cases were searched again, harder and from another seed: seven gave the same within 2 meV, and one a top 16% higher. In cells 1.8 times as large, three cases on graphene and h-BN had tops and wells within 7%. The other functionals are at the main one's lattice constant, so part of their spread is strain. In graphene and h-BN, RPBE gains about 0.8 eV for each Å by which the sheet's bonds lengthen in all, which can be most of a low barrier, and rev-vdW-DF2 a third of that. On the chalcogenides that turns the relaxations' noise into up to 0.01 eV, or all of helium's well. ", "definitions": "Energies count from the free, relaxed gas and the empty sheet, unless they say otherwise. The path runs from above the sheet to below it. A height is that of the gas's centre of mass over the sheet's middle plane, as that lies about the opening. A well is a minimum in which the gas is whole, and none of its atoms lies within 1.2 times their covalent radii's sum of one of the sheet's. A minimum that fails that test counts as bonded, but for a noble gas's. The energy that is simply called the well's is that of the lowest before the path's first hump, or where the faces are alike, of any deeper one after its last, whose mirror image would come first. One within the opening is any between the first and last humps, and can lie outside the sheet. The contacts are the shortest, and the tightest for the atoms' covalent radii, and needn't be whole shells. An element's widening is the mean move, away from the gas and within the sheet's plane, of its atom that is nearest to the gas and any up to 0.3 Å further. A tilt is the angle of the molecule's axis from the upward normal.", "empty_sheet": {"cell": "W27S53", "lattice_constant_A": 3.175, "faces_are_alike": false, "widest_straight_channel_radius_to_the_nuclei_A": 1.76, "cell_moment_muB": 0, "gap_between_the_cells_levels_at_Γ_eV": {"r²SCAN+rVV10": 1.48, "HSE06+D3(BJ)": 1.93}, "about": "It was relaxed from the lowest form that an earlier search, in our DFT code, had found from starts near the plain cut. One whose atoms have hopped to other sites could be lower.", "largest_move_as_the_opening_relaxed_A": 0.13}, "free_gas": {"bonds_A": ["H–H 0.742"], "moment_muB": 0}, "outcome": "There is no barrier to give, as the learned potential found no way on which the gas came through whole and left the sheet's atoms in their places. DFT didn't test that. The search met a minimum in which the gas has broken, 0.31 eV under the free gas in r²SCAN+rVV10, which includes any change in the sheet's own form. The barrier to that wasn't calculated.", "energies": {"well_over_the_free_gas_eV": {"r²SCAN+rVV10": -0.069, "HSE06+D3(BJ)": -0.104, "rev-vdW-DF2": -0.081, "RPBE+D3(0)": -0.106}, "bonded_minimum_over_the_free_gas_eV": {"r²SCAN+rVV10": -0.31, "HSE06+D3(BJ)": -0.57, "rev-vdW-DF2": -0.24, "RPBE+D3(0)": -0.27}}, "agreement": {"well_over_the_free_gas": "The 4 functionals span 0.037 eV (54% of r²SCAN+rVV10's value), and agree on the sign."}, "well": {"height_A": 3.8, "from_the_axis_A": 0.03, "tilt_degrees": 22, "own_bonds_A": ["H–H 0.745"], "closest_contacts_A": ["H to W 3.83", "H to W 3.83", "H to W 3.91", "H to S 3.49", "H to S 3.49", "H to S 3.58"], "bader_charge_e": -0.01, "largest_move_of_a_sheet_atom_A": 0.0, "cell_moment_muB": 0, "gap_between_the_cells_levels_at_Γ_eV": {"r²SCAN+rVV10": 1.48, "HSE06+D3(BJ)": 1.93}}, "bonded_minimum": {"height_A": 1.18, "from_the_axis_A": 0.01, "tilt_degrees": 83, "own_bonds_A": ["H–H 1.752"], "closest_contacts_A": ["H to W 1.68", "H to W 1.86", "H to W 1.86"], "bader_charge_e": -0.61, "largest_move_of_a_sheet_atom_A": 0.17, "cell_moment_muB": 0, "gap_between_the_cells_levels_at_Γ_eV": {"r²SCAN+rVV10": 1.37, "HSE06+D3(BJ)": 1.78}}, "structures": {"about": "Cartesian positions in Å, from r²SCAN+rVV10, of the guest and then of 24 of the sheet's atoms about its way.", "cell": [[14.286, 8.248, 0.0], [-14.286, 8.248, 0.0], [0.0, 0.0, 17.0]], "empty": ["W 3.14 -1.81 -0.03", "W 1.52 0.88 -0.08", "S 3.08 0.00 1.52", "S 3.16 0.02 -1.60", "W -1.52 0.88 -0.08", "S 0.00 0.00 -1.69", "W -3.16 3.65 0.00", "S -1.54 2.66 1.52", "S -1.60 2.73 -1.60", "W 0.00 3.63 -0.03", "S 1.54 2.66 1.52", "S 1.60 2.73 -1.60", "W 3.16 3.65 0.00", "W -1.58 -4.56 0.00", "W -3.14 -1.81 -0.03", "S -1.54 -2.66 1.52", "S -1.56 -2.75 -1.60", "W 1.58 -4.56 0.00", "W 0.00 -1.75 -0.08", "S 1.54 -2.66 1.52", "S 1.56 -2.75 -1.60", "W -4.74 0.92 0.00", "S -3.08 0.00 1.52", "S -3.16 0.02 -1.60"], "well": ["H -0.15 0.08 4.04", "H 0.10 -0.06 3.35", "W 3.14 -1.81 -0.03", "W 1.52 0.88 -0.09", "S 3.07 0.00 1.52", "S 3.17 0.02 -1.60", "W -1.52 0.88 -0.09", "S 0.00 0.00 -1.70", "W -3.16 3.65 0.00", "S -1.54 2.66 1.52", "S -1.60 2.73 -1.60", "W 0.00 3.63 -0.03", "S 1.54 2.66 1.52", "S 1.60 2.73 -1.60", "W 3.16 3.65 0.00", "W -1.58 -4.56 0.00", "W -3.14 -1.81 -0.03", "S -1.54 -2.66 1.52", "S -1.57 -2.75 -1.60", "W 1.58 -4.56 0.00", "W 0.00 -1.75 -0.09", "S 1.54 -2.66 1.52", "S 1.57 -2.75 -1.60", "W -4.74 0.92 0.00", "S -3.07 0.00 1.52", "S -3.17 0.02 -1.60"], "bonded_minimum": ["H -0.76 0.44 1.27", "H 0.75 -0.43 1.05", "W 3.19 -1.84 -0.04", "W 1.61 0.82 -0.03", "S 3.18 -0.04 1.56", "S 3.19 0.01 -1.59", "W -1.66 0.96 -0.06", "S -0.02 0.01 -1.57", "W -3.18 3.68 -0.03", "S -1.62 2.75 1.54", "S -1.59 2.80 -1.61", "W -0.02 3.64 0.00", "S 1.54 2.65 1.54", "S 1.59 2.71 -1.55", "W 3.16 3.64 0.02", "W -1.57 -4.55 0.02", "W -3.16 -1.80 0.00", "S -1.52 -2.66 1.54", "S -1.56 -2.73 -1.55", "W 1.60 -4.58 0.01", "W 0.09 -1.80 -0.02", "S 1.63 -2.73 1.56", "S 1.58 -2.77 -1.59", "W -4.78 0.92 -0.03", "S -3.19 0.03 1.54", "S -3.22 -0.02 -1.61"]}, "run_times": ["r²SCAN+rVV10 relaxations of the perfect sheet's unit in VASP, at eight lattice constants (3 atoms): 508 s on 32 vCPUs (AMD EPYC).", "r²SCAN+rVV10 relaxation in VASP, with any trials of other spin states, 6 runs (80 to 82 atoms): 297 to 1,205 s each on 32 vCPUs (AMD EPYC, Intel Xeon).", "r²SCAN+rVV10 relaxation in VASP, with any trials of other spin states (2 atoms): 126 s on 8 vCPUs (AMD EPYC).", "a search for resting places and paths, by the learned potential PET-MAD-S 1.6 (82 atoms): 376 s on 8 vCPUs (Intel Xeon).", "single points in VASP, with any trials of other spin states, by r²SCAN+rVV10, rev-vdW-DF2, RPBE+D3(0), 3 runs (80 to 82 atoms): 2,289 to 3,008 s each on 16 vCPUs (AMD EPYC, Intel Xeon).", "single points in VASP, with any trials of other spin states, by r²SCAN+rVV10, HSE06+D3(BJ), 3 runs (80 to 82 atoms): 1,798 to 2,567 s each on 32 vCPUs (AMD EPYC).", "the guest's vibrations by finite differences, in r²SCAN+rVV10, in VASP (2 atoms): 444 s on 8 vCPUs (Intel Xeon).", "single points in VASP, with any trials of other spin states, by r²SCAN+rVV10, rev-vdW-DF2, RPBE+D3(0) (2 atoms): 234 s on 8 vCPUs (AMD EPYC).", "single points in VASP, with any trials of other spin states, by r²SCAN+rVV10, HSE06+D3(BJ) (2 atoms): 165 s on 8 vCPUs (Intel Xeon).", "single points in VASP, with any trials of other spin states, by r²SCAN+rVV10 (2 atoms): 59 s on 8 vCPUs (Intel Xeon)."]}